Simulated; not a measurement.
{"formula": "AgMgAlF6", "space_group": "P-31c", "property": "band gap under pressure", "method": {"name": "r²SCAN, from cells of slightly less and more volume with the shape and atoms relaxed, at 0 K", "program": "dft", "known_error": "In our tests of r²SCAN on nine mostly stiff crystals without moments, the gap's dE/d ln V was on average 1.0 eV from the measured one and its dE/dP 7 meV per GPa, though a soft crystal's error per GPa can be many times that."}, "notes": ["The remaining notes are on the crystal's structure and ground state.", "r²SCAN puts Cu's and Ag's filled d levels too high, so such a compound's gap is typically 1 to 2 eV too narrow, and can close."], "structure": {"cell": {"a": 5.102, "c": 10.316}, "sites": [["Ag", "2b", 0, 0, 0], ["Mg", "2c", "1/3", "2/3", 0.25], ["Al", "2d", "2/3", "1/3", 0.25], ["F", "12i", 0.0253, 0.3874, 0.6517]], "relaxed_in": "r²SCAN", "starting_structure": "a calculated one from the Alexandria database"}, "values": {"gap_slope_with_pressure_meV_per_GPa": -26.7, "gap_slope_with_log_volume_eV": 1.44, "least_direct_gap_slope_with_log_volume_eV": 1.44, "hydrostatic_bulk_modulus_GPa": 53.7}, "ground_state": {"method": "r²SCAN", "program": "dft", "energy_above_hull_meV_per_atom": 39, "band_gap_eV": 3.54, "magnetic_order": "none"}, "notes_on_the_results": {"notes": ["With 2% less and more volume (steps of 0.02 in ln V), and the shape and atoms relaxed, the pressure changes by +1.13 and −1.02 GPa, which is a bulk modulus of 53.7 GPa. Each 1% of volume changes a by 0.12% and c by 0.76%.", "The r²SCAN gap changes by −28 meV when squeezed and by +29 meV when stretched, so dE/d ln V is 1.44 eV and dE/dP is −26.7 meV per GPa.", "The gap stays direct, so the least direct gap has nearly the same slope."]}, "run_times": {"this_property": ["r²SCAN relaxation in a fixed cell, 5 runs (18 atoms, 256 k-points): from 9 s (1 step) to 16 s (4 steps) on 16 vCPUs (AMD EPYC), summing to 60 s.", "r²SCAN single point with band energies, 3 runs (18 atoms, 48 k-points, bands at 28 k-points): 11 to 14 s each on 4 vCPUs (AMD EPYC), summing to 36 s.", "Together these used 18 vCPU-minutes."]}}